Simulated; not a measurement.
{"formula": "Ca9Ge3N2", "space_group": "P-3m1", "property": "plasma frequency and Fermi velocity", "method": {"name": "r²SCAN", "program": "The DFT code and BoltzTraP2 26.3.1", "known_error": "In our tests on 28 metals, its plasma frequencies missed the measured ones by 13% in the median and were mostly too high, most of all in the magnets Fe and FeSn, at 1.7 and 2.6 times the measured."}, "notes": ["BoltzTraP2 interpolated the bands from 210 irreducible k-points. The sums over the Fermi surface are at 300 K, without spin–orbit coupling. The plasma frequency is Drude's, unscreened. All electrons are taken to have one mean free path λ, which isn't calculated. Correlations that make electrons heavier are left out.", "These are the figures of the magnetic order that is given, and can change much with that order.", "The remaining notes are on the crystal's structure and ground state.", "r²SCAN can give a metal moments that are too large, or that the real one lacks, and can choose the wrong order."], "values": {"plasma_frequency_eV": 2.13, "rms_fermi_velocity_1e5_m_per_s": 3.08, "resistivity_times_mean_free_path_1e-16_ohm_m2": 37.2, "lowest_plasma_frequency_eV": 1.96, "highest_plasma_frequency_eV": 2.21, "resistivity_times_mean_free_path_along_best_axis_1e-16_ohm_m2": 34.0, "resistivity_times_mean_free_path_along_worst_axis_1e-16_ohm_m2": 45.9, "spin_polarisation_of_current_percent": -9}, "structure": {"cell": {"a": 6.795, "c": 8.347}, "sites": [["Ca", "3e", 0.5, 0, 0], ["Ca", "6i", 0.1733, 0.8267, 0.3235], ["Ge", "1a", 0, 0, 0], ["Ge", "2d", "1/3", "2/3", 0.66], ["N", "2d", "1/3", "2/3", 0.168]], "relaxed_in": "r²SCAN", "starting_structure": "a calculated one from the Alexandria database"}, "ground_state": {"method": "r²SCAN", "program": "dft", "energy_above_hull_meV_per_atom": 1, "magnetic_order": "ferromagnetic"}, "notes_on_the_results": {"notes": ["The plasma frequency is 2.21 eV in the ab plane and 1.96 along c, with a root mean square of 2.13.", "The resistivity times λ is 34.0 × 10⁻¹⁶ Ω m² in the ab plane and 45.9 along c, with a harmonic mean of 37.2.", "The mean plasma frequency is 1.44 eV for the majority spin and 1.57 eV for the minority spin, which add in squares. In these sums the two spins have 0.23 and 0.21 states per eV and atom, with root-mean-square velocities of 2.88 and 3.30 × 10⁵ m/s. With one relaxation time, the current's spin polarisation is 9%, in favour of the minority spin."]}, "run_times": {"this_property": ["r²SCAN single point with band energies, 5 runs (14 atoms, 288 k-points, spin-polarised): from 25 s (bands at 94 k-points) to 60 s (bands at 320 k-points) on 16 vCPUs (AMD EPYC), summing to 3.3 min.", "BoltzTraP2, band interpolation and Boltzmann transport, 3 runs (14 atoms, 9 bands): from 3 s (38 irreducible k-points) to 4 s (210 irreducible k-points) on 4 vCPUs (AMD EPYC), summing to 10 s.", "Together these used 53 vCPU-minutes."]}}